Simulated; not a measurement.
{"material": "amorphous Ge₃₇Te₆₃", "nominal_atomic_percent": {"Ge": 37.0, "Te": 63.0}, "how_its_cells_were_made": "A learned potential (a NEP) cooled 6 melts of about 100 atoms (starting temperature 1200 K) at 0.7 to 2.1 K/ps, under 0.3 GPa, and another, PET-MAD, annealed them. VASP, in r²SCAN+rVV10 without spin, then relaxed each glass's atoms and volume at 0 K. The melts were cooled under a load, which was chosen to bring six trial glasses near their measured densities. So fast a quench leaves more disorder than a real glass has, and the composition may really crystallise or unmix.", "cell": "Number 4 of 6. One cell's values scatter about the glass's.", "atoms_in_the_cell": {"Ge": 37, "Te": 63}, "structure": {"method": "A learned potential's quench, last relaxed in r²SCAN+rVV10 by our DFT code.", "cubic_cell_side_angstrom": 14.897, "positions_angstrom": {"Ge": [[13.49, 0.61, 7.63], [9.78, 4.88, 10.58], [10.62, 0.99, 6.09], [14.46, 14.63, 2.23], [7.51, 6.98, 0.01], [9.17, 13.42, 11.85], [4.29, 3.47, 9.22], [13.68, 3.3, 5.26], [2.11, 10.6, 1.5], [0.86, 8.5, 8.62], [11.3, 0.36, 13.83], [8.29, 0.26, 6.36], [2.95, 0.62, 12.22], [9.53, 3.54, 3.17], [6.11, 9.45, 1.73], [11.14, 11.72, 4.94], [14.6, 7.46, 6.29], [8.11, 11.1, 7.06], [12.34, 12.98, 14.31], [1.63, 6.07, 12.37], [12.81, 6.09, 2.81], [2.91, 12.09, 9.6], [6.26, 12.59, 0.09], [4.38, 4.11, 13.62], [14.48, 11.03, 11.64], [6.79, 3.61, 6.05], [4.8, 8.63, 9.5], [8.89, 8.89, 11.57], [2.56, 14.01, 0.51], [2.74, 2.98, 6.0], [3.53, 8.2, 5.56], [4.42, 3.66, 2.86], [12.69, 7.09, 10.77], [14.87, 14.77, 9.56], [9.58, 8.26, 5.44], [0.49, 9.3, 3.16], [1.24, 5.36, 0.68]], "Te": [[13.34, 8.38, 1.68], [0.43, 0.23, 14.53], [13.24, 13.3, 10.97], [10.33, 11.62, 13.29], [2.05, 10.35, 6.43], [7.1, 7.75, 8.29], [10.59, 5.42, 1.67], [8.97, 4.84, 5.42], [11.52, 13.81, 7.43], [3.77, 1.3, 7.66], [1.48, 3.68, 13.54], [1.76, 13.01, 2.85], [1.14, 13.08, 7.96], [4.37, 13.95, 10.57], [8.14, 12.34, 9.69], [7.08, 7.16, 2.6], [7.15, 3.42, 1.82], [9.64, 8.24, 14.09], [3.67, 5.9, 1.5], [11.96, 2.81, 7.51], [4.16, 6.15, 11.8], [12.64, 2.45, 14.54], [0.67, 4.26, 6.98], [7.67, 6.52, 11.07], [6.57, 10.24, 12.22], [5.83, 14.09, 2.19], [14.1, 10.06, 5.34], [6.58, 1.39, 4.76], [7.5, 0.26, 8.88], [14.6, 0.58, 5.26], [1.99, 10.05, 11.09], [4.17, 10.25, 3.25], [7.49, 4.52, 14.06], [11.11, 6.52, 8.81], [12.38, 12.87, 2.05], [6.94, 9.15, 5.62], [2.47, 1.98, 3.61], [5.39, 8.54, 14.15], [1.15, 1.88, 10.6], [14.57, 4.17, 2.47], [9.22, 0.18, 0.57], [4.6, 4.94, 5.36], [10.62, 10.15, 7.19], [12.37, 6.23, 5.37], [4.58, 10.93, 7.95], [4.37, 1.0, 0.7], [8.1, 11.12, 1.51], [14.31, 11.21, 14.22], [0.35, 7.49, 14.24], [7.33, 14.62, 13.45], [13.01, 3.48, 12.01], [1.43, 7.03, 4.27], [5.06, 2.26, 11.58], [0.11, 6.0, 10.15], [7.03, 3.37, 8.62], [11.12, 1.4, 3.52], [11.4, 5.75, 12.73], [3.78, 12.1, 14.07], [10.56, 0.71, 11.38], [3.05, 7.0, 8.12], [10.23, 9.71, 3.25], [12.6, 9.65, 10.47], [8.47, 12.9, 4.98]]}}, "density": {"method": "The volume that VASP's r²SCAN+rVV10 gave after the learned potential's quench.", "known_error": "It was about 4% under the measured density in 32 chalcogenide glasses and films.", "g_per_cm3": 5.39}, "thermal_conductivity": {"method": "Calculated by the harmonic theory of Allen and Feldman, in r²SCAN+rVV10 without spin, by our plane-wave PAW DFT code. That relaxed the cell's atoms again at its volume, to 0.003 eV/Å, and found its force constants by perturbation theory, at 300 eV and Γ. They were interpolated to 4×4×4 wavevectors. The long-ranged forces of the Born charges are left out in this cell, and the levels there are smeared by 0.05 eV. A mode's diffusivity sums its couplings to the others by the heat flux, and we gave that sum's delta function a Gaussian's standard deviation of 0.29 meV, which is four spacings of the lower half of the modes. The modes have Bose–Einstein statistics, and the structure is frozen at every temperature. Anharmonicity, the long free paths of sound waves, any electrons' heat and a film's interfaces are left out.", "known_error": "It usually reads low, and it failed its check on changes. For about 35 chalcogenide glasses and films at room temperature, it gave a median of about 0.75 of the measured value, and 0.6 to 1.15 for eight in ten. Most bulk selenides read about 0.7, as did Ge₂Sb₂Te₅, the best-measured film, while one laboratory's films and two Te-rich glasses mostly read high. It followed the changes among bulk Ge–Ga–Se glasses, but among like tellurides it did worse than assuming none. Other temperatures are unchecked, and many such glasses soften or crystallise below 600 K.", "at_300_k_w_per_m_k": 0.138, "along_x_y_and_z_at_300_k_w_per_m_k": [0.149, 0.13, 0.137], "by_temperature_w_per_m_k": {"100 K": 0.131, "150 K": 0.135, "200 K": 0.137, "250 K": 0.138, "300 K": 0.138, "400 K": 0.139, "500 K": 0.139, "600 K": 0.139}, "notes_on_the_results": {"cautions": ["Its response to a field was very uneven, or off by over 10% by the program's estimate, so it was run again without the field."]}}, "notes_on_the_results": {"remarks": ["2 of the 6 melts showed Bragg peaks at first, and ended amorphous only when cooled again, faster."]}, "run_times": ["r²SCAN+rVV10 relaxation, perturbation theory with a field and Allen–Feldman sums in our DFT code (100 atoms): 2,772 s on 16 vCPUs (AMD EPYC).", "r²SCAN+rVV10 relaxation, perturbation theory and Allen–Feldman sums in our DFT code (100 atoms): 2,661 s on 16 vCPUs (AMD EPYC)."]}